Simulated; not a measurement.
{"formula": "CoSb3", "space_group": "Im-3", "property": "an insulator's gap by self-consistent GW, the same whatever the starting functional", "method": {"name": "QSGW, starting from the crystal as relaxed in r²SCAN", "program": "VASP 6.6.1; our DFT code", "as_run": ["QSGW, by VASP on top of our DFT code's G₀W₀, on the structure that r²SCAN relaxed in our DFT code, without spin–orbit coupling or phonons. Starting from HSE06, the levels and orbitals are iterated in both G and the screening."], "by_quantity": ["band gap, least direct gap: QSGW"], "in_general": "Quasiparticle self-consistent GW iterates the levels and orbitals until they reproduce themselves, so it doesn't depend on the starting functional. Its screening lacks the attraction between electrons and holes and is too weak, so its gaps were 0.55 eV wider than measured ones on average over 154 crystals (Großmann and colleagues, 2025). Spin–orbit coupling and phonons, which both narrow gaps, are left out. Our DFT code calculates the first step and VASP the further cycles. Our own scripts extrapolate the first step in plane waves and k-points, add the cycles' change, corrected for their coarse mesh, and interpolate onto denser bands."}, "notes": ["QSGW, by VASP on top of our DFT code's G₀W₀, on the structure that r²SCAN relaxed in our DFT code, without spin–orbit coupling or phonons. Starting from HSE06, the levels and orbitals are iterated in both G and the screening."], "structure": {"cell": {"a": 9.056}, "sites": [["Co", "8c", 0.25, 0.25, 0.25], ["Sb", "24g", 0, 0.1586, 0.334]], "relaxed_in": "r²SCAN", "starting_structure": "a measured one from the Crystallography Open Database"}, "values": {"band_gap_by_QSGW_in_eV": 0.15, "least_direct_gap_by_QSGW_in_eV": 0.15}, "notes_on_the_results": {"notes": ["Band gap by QSGW: 0.15 eV, direct, at Γ.", "Between the two edge states HSE06 gives a gap of 0.79 eV, one step of GW from it gives 0.98 and QSGW gives 0.15.", "If the gap lies between d levels of Co, it is among the least sure in GW, and two starts can differ by over 0.5 eV. Spin–orbit coupling on Sb can narrow the gap by tenths of an eV or more where its p or d states form a band edge, above all a degenerate one."], "on_the_method": {"caveats": ["The numerical error is about ±0.27 eV, its largest part from the last cycles' scatter."], "uncertainty_of_the_calculation": {"band gap": "0.27 eV"}}}, "run_times": {"this_calculation": ["Our DFT code, G₀W₀@HSE06 quasiparticle energies with their ground state, 4 runs (16 atoms): from 3.0 min (1 k-point, 1,067 bands, 105 eV screening cutoff) to 21 min (1 k-point, 3,695 bands, 260 eV screening cutoff) on 16 vCPUs (AMD EPYC), summing to 52 min.", "Our DFT code, G₀W₀@HSE06 quasiparticle energies with their ground state (16 atoms, 32 k-points, 967 bands, 100 eV screening cutoff): 11 min on 60 vCPUs (Intel Xeon).", "Our DFT code, G₀W₀@HSE06 quasiparticle energies with their ground state (16 atoms, 1 k-point, 967 bands, 100 eV screening cutoff): 6.4 min on 4 vCPUs (AMD EPYC).", "Our DFT code, HSE06 ground state for G₀W₀, with its SCF unconverged (16 atoms, 1 k-point): 28 s on 4 vCPUs (AMD EPYC).", "Our DFT code, HSE06 ground state for G₀W₀, with its SCF unconverged, 3 runs (16 atoms, 1 k-point): 28 to 32 s each on 16 vCPUs (AMD EPYC), summing to 89 s.", "Our DFT code, r²SCAN single point with band energies (16 atoms, 4×4×4 k-mesh, bands at 3 k-points): 11 s on 4 vCPUs (AMD EPYC)."]}}